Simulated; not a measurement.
{"formula": "NaSb", "space_group": "P2_1/c", "property": "an insulator's optical gap, which is its quasiparticle gap less the exciton's binding", "method": {"name": "G₀W₀ with the Wannier–Mott model, starting from the crystal as relaxed in r²SCAN+rVV10", "program": "dft", "as_run": ["Optical gap by G₀W₀, with the Wannier–Mott model in place of the Bethe–Salpeter equation, in the DFT code, from r²SCAN's states on its structure from r²SCAN+rVV10. Spin–orbit coupling, phonons and the ions' screening are left out."], "by_quantity": ["optical gap: G₀W₀ and the Wannier–Mott model, for the lowest exciton, which may be dark or indirect; estimated for the indirect exciton, with the direct one at 1.29 eV, and with the binding by the Wannier–Mott model"], "in_general": "The lowest singlet exciton's binding energy is taken off G₀W₀'s gap from r²SCAN, which copper can make 1 eV too low. Spin–orbit coupling, phonons and the ions' screening are left out. The result missed 45 measured optical gaps above 3 eV by 0.4 eV on average, against HSE06's 0.8. It was 0.3 eV too high in d⁰ and f⁰ oxides under 5 eV, probably partly because our basis is incomplete, and averaged 0.3 too low above 5 eV. The DFT code calculates the quasiparticle levels and solves the equation. Our own scripts extrapolate both in k-points and basis, subtract the binding from the gap, and use the Wannier–Mott formula for an exciton that is too wide.", "caveats": ["No parameter was fitted to measurement, but r²SCAN is G₀W₀'s usual start here because it came nearest to measured gaps in tests, which may have included this crystal."]}, "notes": ["Optical gap by G₀W₀, with the Wannier–Mott model in place of the Bethe–Salpeter equation, in the DFT code, from r²SCAN's states on its structure from r²SCAN+rVV10. Spin–orbit coupling, phonons and the ions' screening are left out."], "structure": {"cell": {"a": 6.731, "b": 6.299, "c": 12.37, "beta": 117.12}, "sites": [["Na", "4e", 0.23, 0.0999, 0.3263], ["Na", "4e", 0.233, 0.6625, 0.5404], ["Sb", "4e", 0.2911, 0.1617, 0.6036], ["Sb", "4e", 0.3049, 0.598, 0.2966]], "relaxed_in": "r²SCAN+rVV10", "starting_structure": "a measured one from the Crystallography Open Database"}, "values": {"optical_gap_by_G₀W₀_and_the_Wannier–Mott_model_in_eV": "1.1 (estimated for the indirect exciton, with the direct one at 1.29 eV, and with the binding by the Wannier–Mott model)", "energy_of_the_lowest_direct_exciton_by_G₀W₀_and_the_Wannier–Mott_model_in_eV": 1.29, "excess_of_the_least_direct_gap_over_the_band_gap_by_G₀W₀_before_the_exciton_in_eV": 0.19, "binding_energy_of_the_exciton_that_the_optical_gap_counts_in_eV": "0.02 (by the Wannier–Mott model)", "band_gap_by_G₀W₀_before_the_exciton_in_eV": 1.12, "is_found_to_have_a_dark_or_weak_lowest_exciton_with_no_bright_line_within_0.4_eV_(counted_as_no_if_its_brightness_isn't_calculated)": false}, "notes_on_the_results": {"notes": ["Band gap by G₀W₀: 1.12 eV, indirect, from a point near k = (0.5, 0.4, 0) to a point near k = (0.26, 0, −0.06). The least direct gap is 1.31 eV, at a point near k = (0.25, 0, 0.04). Here k is in the reciprocal axes of the conventional cell.", "The bands' curvature at r²SCAN's least direct gap suggests an exciton with a radius of 27 Å, too wide for the equation's k-meshes, so the equation wasn't tried. The Wannier–Mott model stands in, with r²SCAN's masses and an electronic permittivity of 10.78 by perturbation theory. It gives a binding energy of 0.02 eV. The exciton's brightness isn't calculated.", "Optical gap: 1.10 eV, with a numerical error of about 0.06 eV. That is an estimate of the indirect exciton's energy. Only the direct exciton is calculated, which lies at 1.29 eV, and the indirect one is taken to be bound as strongly. Light makes an indirect exciton only with a phonon, so absorption begins weakly.", "Spin–orbit coupling changes r²SCAN's gap by under 0.02 eV, which isn't included."], "on_the_method": {"caveats": ["The bands' curvature at r²SCAN's least direct gap suggests an exciton with a radius of 27 Å, too wide for the equation's k-meshes, so the equation wasn't tried. The Wannier–Mott model stands in, with r²SCAN's masses and an electronic permittivity of 10.78 by perturbation theory. It gives a binding energy of 0.02 eV.", "Optical gap: 1.10 eV, with a numerical error of about 0.06 eV. That is an estimate of the indirect exciton's energy."], "uncertainty_of_the_calculation": {"optical gap": "0.06 eV"}}}, "run_times": {"this_calculation": ["G₀W₀@r²SCAN quasiparticle energies with their ground state, 3 runs (16 atoms): from 51 s (2 k-points, 1,156 bands, 100 eV screening cutoff) to 89 s (2 k-points, 1,260 bands, 105 eV screening cutoff) on 4 vCPUs (Intel Xeon), summing to 3.6 min.", "G₀W₀@r²SCAN quasiparticle energies with their ground state, 2 runs (16 atoms): 28 s (2 k-points, 2,367 bands, 165 eV screening cutoff) and 43 s (16 k-points, 1,156 bands, 100 eV screening cutoff) on 16 vCPUs (AMD EPYC).", "G₀W₀@r²SCAN quasiparticle energies with their ground state (16 atoms, 2 k-points, 4,564 bands, 260 eV screening cutoff): 3.0 min on 60 vCPUs (AMD EPYC).", "r²SCAN+rVV10 single point with band energies (16 atoms, 48 k-points, bands at 3 k-points): 20 s on 4 vCPUs (Intel Xeon 6975P-C).", "r²SCAN single point, 2 runs (16 atoms): 22 s (24 k-points) and 28 s (90 k-points) on 4 vCPUs.", "r²SCAN single point with band energies, 5 runs (16 atoms, 48 k-points): from 12 s (bands at 10 k-points) to 1.9 min (bands at 65 k-points) on 4 vCPUs, summing to 4.6 min.", "r²SCAN single point with band energies, 2 runs (16 atoms, 90 k-points): 6 s (bands at 1 k-point) and 9 s (bands at 53 k-points) on 16 vCPUs (AMD EPYC).", "r²SCAN DFPT permittivity and Born charges with their ground state (16 atoms, 100 k-points, 1,152-point k-mesh for the field's response in a reduced basis): 10 min on 32 vCPUs (Intel Xeon).", "r²SCAN+SOC single point with band energies (16 atoms, 36 k-points, with a search for the band edges over many further k-points): 3 s on one H100 GPU.", "Together these used 9.5 vCPU-hours and 3 s of an H100."]}}